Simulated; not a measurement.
{"subject": "A step of wet etching: the Si–O bond of Si(OH)₃–OSiH₃, attacked in water by HF₂⁻, with 4 further water molecules", "context": "The cluster is a free molecule that stands for one site of SiO₂, with no lattice to hold it. The etchant is met in buffered and dilute HF. Clusters and etchants are crossed systematically, so this needn't be a workable etch, and one step's rate isn't a film's etch rate.", "cluster_smiles": "O[Si:1](O)(O)[O:2][SiH3]", "etchant_smiles": "[F-:3].F", "numbered_atoms": "1 is the centre, 2 leaves it, and 3 or an atom like it attacks. Protons on N, O, S and halogens are free to move, so the names are of the starting forms.", "total_charge": -1, "method": {"search": "A learned potential (OrbMol-v2), with a correction for the solvent that we fitted to DFT, searched at random for the complexes, intermediates and saddles, with protons passing directly or by way of the other molecules. It kept only paths on which the named etchant breaks the named bond, though a water may bind the centre too, and which leave the cluster's other bonds whole. So an attack by another of the molecules, on another bond or on a capping group may be faster. Most of that search ran on a quicker network that we taught to copy the potential, which then refined the lowest. All structures are closed shells, so no path by way of radicals, or of the solid's own electrons and holes, was searched.", "structures_and_vibrations": "B3LYP-D4 in PySCF, in a C-PCM continuum of water with SMD's radii (but at least 2 Å for metals), then converged the lowest candidates, followed each saddle downhill to both its ends by relaxations in short steps, and gave the vibrations, by differences of its forces. Its basis is def2-SVP on H to F, and def2-TZVP on heavier atoms without the main groups' f functions, with diffuse functions on N, chalcogens and halogens. Every structure, vibration and energy here is from DFT or beyond. ", "energies": "Final energies are single points by PySCF, in the def2-TZVPD basis with density fitting, in SMD's continuum of water at 25 °C, with SMD18's radii for Br and I and at least 2 Å for each metal. Elements past Kr have def2's scalar-relativistic core potentials, and there is no other relativity, no spin–orbit coupling and no counterpoise correction. The second continuum is C-PCM, with 1.2 times the van der Waals radii (1.32 Å for H, and at least 2.4 Å for metals) and no surface tensions. The values in a vacuum are on the same structures. There most ions with two or more negative charges don't bind their last electrons, which only the basis holds in. CCSD(T) is a composite estimate of its basis limit in a vacuum, with ωB97M-V's solvation energy added: Hartree–Fock in quadruple zeta, MP2's correlation extrapolated from triple and quadruple zeta (both by PySCF), and Psi4's DLPNO-CCSD(T) less its local MP2 in triple zeta, with its normal cut-offs, but for a tight one on pairs and looser ones on triples. The bases are jun-cc-pV(n+d)Z for H, B to F and Al to Cl, cc-pwCVnZ for the d block, and aug-cc-pwCVnZ less its highest diffuse shell for the heavier p block, with core potentials from Cu on. The d block's outer cores and the heavier p block's d shells are correlated, and other cores are frozen. On 14 small reactions of ours, the local approximation was 0.014 eV (0.6% of their mean size) from canonical CCSD(T) on average, and at most 0.04 eV (3%), and bound every complex a little too weakly.", "charges_and_bond_orders": "Charges, Wiberg's bond orders (both in intrinsic atomic orbitals) and frontier levels are ωB97M-V's in SMD. Atoms are numbered by their lines in that point's own structure, and angles are in degrees.", "free_energies": "A free energy adds to each method's energy the zero-point and thermal terms of a rigid rotor and harmonic oscillator, with Grimme's free-rotor entropy for soft modes, at 1 mol/L. Each state is the lowest arrangement that was found for it, with no symmetry number or entropy of conformers, so values are for one bond. Changes of conformer and of hydrogen bonds, the moves of protons away from an intermediate's centre or within the reactants' and products' complexes, and a metal's uptake of water are all taken to be fast.", "barriers_and_rates": "The barrier is the largest rise in free energy along the path, from the separate reactants, their complex, or any intermediate that is reached before that rise's top. B3LYP-D4, with estimated thermal terms, judges which minima off the path are so reached. But where such a minimum seemed deep enough to raise the barrier, and its way in lay within about 30 kJ/mol of that top, ωB97M-V at 25 °C settles it for all methods. Every method's barrier is along the path that is lowest by ωB97M-V, which needn't be its own lowest. Rates are Eyring's, with no tunnelling or recrossing. The continuum is that of pure water at 25 °C at every temperature, which is a rough stand-in for a hot or concentrated bath, and its own entropy is counted in the energy. Bringing molecules together costs a gas's entropy here, so a barrier from the separate reactants probably grows too fast with temperature, by roughly 15 kJ/mol in 100 K, and these rates give no reliable activation energy."}, "known_errors": "These calculations missed their check against measurements, in every method. On 31 measured rates of molecules in water, ωB97M-V's barriers are 13 kJ/mol (17%) off on average, which is over a hundredfold in rate. It orders 49 of 53 clearly different pairs of molecules' rates rightly, but its differences are about as far off as the measured ones are large. Against 19 etch rates of Si, Ge and their compounds, each taken as one site's barrier, it's 27 kJ/mol (30%) off, and orders only 16 of 21 clear pairs rightly, so it doesn't predict selectivities. Its 22 activation energies are 30 kJ/mol (51%) too low on average. No molecule tested an oxidation, fluoride's attack on Si, or any bond of Si or Ge but Si–O, and nothing tested HfO₂, ZrO₂, a low-k film or any III–V compound but AlN. For Si–O bonds, ωB97M-V's barriers are 13 kJ/mol (19%) too high on average for four methylsiloxanes with H₃O⁺ and OH⁻, but 30 (30%) too low against six etch rates of silica. In our own tests, three new searches in place of the one, with an earlier and less thorough way of following them up, moved 102 barriers by 4 kJ/mol (6%) on average, 13 of them by over 10, and by at most 26. Converging and vibrating the structures again in a triple-zeta basis on every atom moved 21 smaller cases' barriers by 1.2 kJ/mol (1.4%) on average, and by at most 4. The forces leave out the grid's response. Adding it, on a finer grid, moved 34 structures' free energies by 0.3 kJ/mol on average (0.4% of a typical barrier), and by at most 3.", "separate_reactants": {"about": "The zero of every level is the cluster alone at 1 mol/L, and the etchant together with its waters at 1 mol/L, each in the continuum. The etchant's waters are arranged as in a further search, for forms with fewer hydrogen bonds, whose softer vibrations lower the free energy. ", "cluster": {"centre": "Si2", "centre's_charge": 1.97, "centre's_neighbours": [{"atoms": "Si2–O5", "group": "O(Si), which leaves", "length_ang": 1.618, "bond_order": 0.72, "charge": -1.03, "hydrogen_bonds_accepted": 0}, {"atoms": "Si2–O1", "group": "OH", "length_ang": 1.633, "bond_order": 0.75, "charge": -0.91, "hydrogen_bonds_accepted": 0, "angle_from_the_leaving_atom": 112}, {"atoms": "Si2–O3", "group": "OH", "length_ang": 1.638, "bond_order": 0.75, "charge": -0.92, "hydrogen_bonds_accepted": 0, "angle_from_the_leaving_atom": 105}, {"atoms": "Si2–O4", "group": "OH", "length_ang": 1.633, "bond_order": 0.75, "charge": -0.91, "hydrogen_bonds_accepted": 0, "angle_from_the_leaving_atom": 112}], "highest_filled_eV": -11.136, "lowest_empty_eV": 0.59}, "etchant_with_its_waters": {"molecules": "HF₂⁻ + 4 H₂O", "highest_filled_eV": -11.241, "imaginary_modes_counted_as_real_per_cm": ["29i", "7i"]}}, "mechanism": "associative: the centre takes a new group, and the bond breaks afterwards", "lowest_path_found": [{"point": "the reactants' complex", "molecules": "Si₂H₆O₄ + 2 F⁻ + H₃O⁺ + 3 H₂O", "free_energy_at_25_C_kJ_per_mol": {"PBE0-D3(BJ)": 10.1, "r²SCAN-D4": 1.6, "LC-ωPBE-D3(BJ)": 23.4, "ωB97M-V in C-PCM": 18.9}, "centre": "Si2", "centre's_charge": 1.93, "centre's_neighbours": [{"atoms": "Si2–O5", "group": "O(Si), which leaves", "length_ang": 1.628, "bond_order": 0.71, "charge": -1.02, "hydrogen_bonds_accepted": 0}, {"atoms": "Si2–O1", "group": "OH", "length_ang": 1.632, "bond_order": 0.77, "charge": -0.95, "hydrogen_bonds_accepted": 0, "angle_from_the_leaving_atom": 108}, {"atoms": "Si2–O3", "group": "OH", "length_ang": 1.628, "bond_order": 0.78, "charge": -0.95, "hydrogen_bonds_accepted": 0, "angle_from_the_leaving_atom": 106}, {"atoms": "Si2–O4", "group": "OH", "length_ang": 1.644, "bond_order": 0.72, "charge": -0.92, "hydrogen_bonds_accepted": 1, "angle_from_the_leaving_atom": 109}]}, {"point": "saddle 1", "what": "Between the two ends of its descents, Si2–F8 forms and H21 moves from O11 to F7.", "unstable_mode_per_cm": "160i", "that_mode_mostly_changes": ["Si2–F8"], "free_energy_at_25_C_kJ_per_mol": {"PBE0-D3(BJ)": 58.2, "r²SCAN-D4": 43.2, "LC-ωPBE-D3(BJ)": 66.3, "ωB97M-V in C-PCM": 59.2}, "centre": "Si2", "centre's_charge": 1.9, "centre's_neighbours": [{"atoms": "Si2–O5", "group": "O(Si), which leaves", "length_ang": 1.673, "bond_order": 0.63, "charge": -1.04, "hydrogen_bonds_accepted": 0}, {"atoms": "Si2–O1", "group": "OH", "length_ang": 1.649, "bond_order": 0.72, "charge": -0.9, "hydrogen_bonds_accepted": 1, "angle_from_the_leaving_atom": 98}, {"atoms": "Si2–O3", "group": "OH", "length_ang": 1.654, "bond_order": 0.73, "charge": -0.92, "hydrogen_bonds_accepted": 0, "angle_from_the_leaving_atom": 99}, {"atoms": "Si2–O4", "group": "OH", "length_ang": 1.666, "bond_order": 0.7, "charge": -0.89, "hydrogen_bonds_accepted": 1, "angle_from_the_leaving_atom": 96}, {"atoms": "Si2–F8", "group": "F", "length_ang": 2.17, "bond_order": 0.23, "charge": -0.67, "hydrogen_bonds_accepted": 1, "angle_from_the_leaving_atom": 177}], "other_changing_bonds": [{"atoms": "F7–H21", "length_ang": 1.326, "bond_order": 0.27}, {"atoms": "O11–H21", "length_ang": 1.077, "bond_order": 0.57}]}, {"point": "intermediate 1", "what": "an adduct", "molecules": "Si₂H₆O₄F⁻ + HF + 4 H₂O", "free_energy_at_25_C_kJ_per_mol": {"PBE0-D3(BJ)": 33.3, "r²SCAN-D4": 24.7, "LC-ωPBE-D3(BJ)": 38.2, "ωB97M-V in C-PCM": 27.5}, "centre": "Si2", "centre's_charge": 1.91, "centre's_neighbours": [{"atoms": "Si2–O5", "group": "O(Si), which leaves", "length_ang": 1.765, "bond_order": 0.53, "charge": -1.03, "hydrogen_bonds_accepted": 1}, {"atoms": "Si2–O1", "group": "OH", "length_ang": 1.695, "bond_order": 0.65, "charge": -0.88, "hydrogen_bonds_accepted": 1, "angle_from_the_leaving_atom": 91}, {"atoms": "Si2–O3", "group": "OH", "length_ang": 1.679, "bond_order": 0.7, "charge": -0.91, "hydrogen_bonds_accepted": 0, "angle_from_the_leaving_atom": 91}, {"atoms": "Si2–O4", "group": "OH", "length_ang": 1.689, "bond_order": 0.66, "charge": -0.88, "hydrogen_bonds_accepted": 1, "angle_from_the_leaving_atom": 91}, {"atoms": "Si2–F8", "group": "F", "length_ang": 1.718, "bond_order": 0.49, "charge": -0.66, "hydrogen_bonds_accepted": 0, "angle_from_the_leaving_atom": 178}]}, {"point": "saddle 2", "what": "Between the two ends of its descents, Si2–O5 breaks and H19 moves from F8 to O5.", "unstable_mode_per_cm": "154i", "that_mode_mostly_changes": ["Si2–O5"], "free_energy_at_25_C_kJ_per_mol": {"PBE0-D3(BJ)": 58.6, "r²SCAN-D4": 48.7, "LC-ωPBE-D3(BJ)": 64.6, "ωB97M-V in C-PCM": 49.5}, "centre": "Si2", "centre's_charge": 1.93, "centre's_neighbours": [{"atoms": "Si2–O5", "group": "OH(Si), which leaves", "length_ang": 2.171, "bond_order": 0.25, "charge": -0.91, "hydrogen_bonds_accepted": 0}, {"atoms": "Si2–O1", "group": "OH", "length_ang": 1.65, "bond_order": 0.72, "charge": -0.9, "hydrogen_bonds_accepted": 1, "angle_from_the_leaving_atom": 82}, {"atoms": "Si2–O3", "group": "OH", "length_ang": 1.648, "bond_order": 0.73, "charge": -0.91, "hydrogen_bonds_accepted": 1, "angle_from_the_leaving_atom": 86}, {"atoms": "Si2–O4", "group": "OH", "length_ang": 1.651, "bond_order": 0.74, "charge": -0.91, "hydrogen_bonds_accepted": 0, "angle_from_the_leaving_atom": 84}, {"atoms": "Si2–F7", "group": "F", "length_ang": 1.658, "bond_order": 0.55, "charge": -0.63, "hydrogen_bonds_accepted": 0, "angle_from_the_leaving_atom": 179}], "other_changing_bonds": [{"atoms": "O5–H19", "length_ang": 1.081, "bond_order": 0.56}, {"atoms": "F8–H19", "length_ang": 1.305, "bond_order": 0.27}]}, {"point": "the products' complex", "molecules": "SiH₃O₃F + SiH₄O + F⁻ + 4 H₂O", "free_energy_at_25_C_kJ_per_mol": {"PBE0-D3(BJ)": 9.9, "r²SCAN-D4": 2.8, "LC-ωPBE-D3(BJ)": 24.7, "ωB97M-V in C-PCM": 10.5}, "centre": "Si2", "centre's_charge": 1.98, "centre's_neighbours": [{"atoms": "Si2–O5", "group": "OH(Si), which leaves", "length_ang": 3.647, "bond_order": 0, "charge": -0.91, "hydrogen_bonds_accepted": 1}, {"atoms": "Si2–O1", "group": "OH", "length_ang": 1.62, "bond_order": 0.78, "charge": -0.94, "hydrogen_bonds_accepted": 0}, {"atoms": "Si2–O3", "group": "OH", "length_ang": 1.618, "bond_order": 0.79, "charge": -0.95, "hydrogen_bonds_accepted": 0}, {"atoms": "Si2–O4", "group": "OH", "length_ang": 1.629, "bond_order": 0.76, "charge": -0.93, "hydrogen_bonds_accepted": 1}, {"atoms": "Si2–F7", "group": "F", "length_ang": 1.613, "bond_order": 0.61, "charge": -0.59, "hydrogen_bonds_accepted": 0}]}], "barrier": {"at_25_C_kJ_per_mol": {"ωB97M-V": 59.3, "PBE0-D3(BJ)": 58.6, "r²SCAN-D4": 48.7, "LC-ωPBE-D3(BJ)": 66.3, "ωB97M-V in C-PCM": 59.2}, "range_over_the_methods_kJ_per_mol": 17.6, "that_range_as_percent_of_ωB97M-V's_barrier": 30, "by_ωB97M-V_it_runs": "from the separate reactants to saddle 1", "its_parts_by_ωB97M-V_kJ_per_mol": {"energy_in_a_vacuum": -106.4, "the_continuum": 70.3, "zero_point_energy": 23.3, "thermal_enthalpy": -12.3, "minus_T_times_entropy": 84.4}, "the_same_rise_by_the_structures'_B3LYP-D4_kJ_per_mol": 61.9}, "rates": [{"celsius": 25, "barrier_by_ωB97M-V_kJ_per_mol": 59.3, "log10_of_the_rate_per_second_with_1_mol_per_L_of_etchant": {"ωB97M-V": 2.4, "PBE0-D3(BJ)": 2.5, "r²SCAN-D4": 4.3, "LC-ωPBE-D3(BJ)": 1.2, "ωB97M-V in C-PCM": 2.4}, "log10_of_the_dilute_rate_constant_from_the_separate_reactants_by_ωB97M-V_L_per_mol_s": 2.4}, {"celsius": 80, "barrier_by_ωB97M-V_kJ_per_mol": 73.9, "log10_of_the_rate_per_second_with_1_mol_per_L_of_etchant": {"ωB97M-V": 1.9, "PBE0-D3(BJ)": 2.1, "r²SCAN-D4": 3.7, "LC-ωPBE-D3(BJ)": 0.9, "ωB97M-V in C-PCM": 2.0}}], "net_reaction": {"about": "That bond's reaction with the neutral reagent, between separate molecules in the continuum with no explicit water, each at 1 mol/L but for water, which is pure. Against eight measured equilibria, ωB97M-V's net reactions are 28 kJ/mol (109%) too favourable for the four in which HF replaces a borate's OH, and 6 (47%) off on average for the rest. Against the NBS tables (Wagman et al., J. Phys. Chem. Ref. Data 11, Suppl. 2, 1982), ωB97M-V in SMD hydrates a lone HF 14 kJ/mol (43%) too weakly, and a water 4 kJ/mol (16%) too strongly, which by itself makes the side with HF too high.", "smiles": "F + O[Si](O)(O)O[SiH3] >> O[SiH3] + O[Si](O)(O)F", "free_energy_at_25_C_kJ_per_mol": {"ωB97M-V": -29.5, "PBE0-D3(BJ)": -27.8, "r²SCAN-D4": -32.4, "LC-ωPBE-D3(BJ)": -26.5, "CCSD(T)": -28.0, "ωB97M-V in C-PCM": -26.4}}, "other_saddles_or_held_points": {"about": "These are the structures' own B3LYP-D4 energies, with no thermal terms, above the reactants' complex. None is on the paths above.", "list": [{"between": ["the products' complex", "an adduct"], "is_a_saddle": true, "energy_kJ_per_mol": 52.0, "changing_bonds_ang": ["Si–O 2.22"]}]}, "starts_in_the_search": 9464, "series": ["Si–OSiH₃, with OH or F on the centre, in which what changes is the number of F groups on the centre", "Si–OSiH₃, with OH or OSiH₃ on the centre, in which what changes is the number of OSiH₃ groups on the centre", "Si(OH)₂–OSiH₃, with OH or O⁻ on the centre, in which what changes is the number of O⁻ groups on the centre", "Si(OH)₃ bound to another Si through O, in which what changes is the group that leaves", "Si–OSiH₃, with OH or CH₃ on the centre, in which what changes is the number of CH₃ groups on the centre", "Si–OSiH₃, with OH or H on the centre, in which what changes is the number of H groups on the centre", "Si–OSiH₃, with OH or NH₂ on the centre, in which what changes is the number of NH₂ groups on the centre", "Si(OH)₃ bound to SiH₃ through a bridge, in which what changes is the bridge", "Si(OH)₃–OSiH₃ with each etchant"], "structures_ang": {"the separate cluster": ["O -1.291 1.929 0.038", "Si -0.788 0.436 0.470", "O 0.247 0.451 1.739", "O -2.203 -0.311 0.795", "O 0.019 -0.307 -0.720", "Si 1.414 -0.958 -1.309", "H -0.630 2.605 -0.171", "H -0.037 0.858 2.571", "H -2.192 -1.245 1.052", "H 2.207 0.100 -1.977", "H 2.203 -1.549 -0.201", "H 1.050 -2.008 -2.287"], "the reactants' complex": ["O 1.739 1.095 -0.420", "Si 0.325 0.773 -1.168", "O 0.331 -0.651 -1.958", "O -0.918 0.824 -0.093", "O 0.084 1.921 -2.297", "Si -0.772 3.266 -2.703", "F 0.679 -1.265 2.852", "F 1.209 -2.667 -0.608", "O -0.395 -2.718 1.225", "O -2.450 -1.380 0.326", "O -0.373 1.083 2.475", "O 2.604 -1.005 1.000", "H 2.117 0.364 0.149", "H 0.658 -1.460 -1.467", "H -0.699 0.989 0.873", "H -2.195 2.914 -2.930", "H -0.190 3.815 -3.949", "H -0.684 4.277 -1.622", "H -2.795 -1.744 -0.505", "H 0.041 -2.098 1.960", "H 0.283 -2.741 0.422", "H -1.225 -2.246 0.886", "H -1.975 -0.548 0.074", "H 0.311 1.746 2.649", "H 0.055 0.203 2.673", "H 1.986 -1.057 1.769", "H 2.250 -1.691 0.386"], "saddle 1": ["O 0.916 -0.501 -0.098", "Si 0.194 -1.056 1.276", "O 1.131 -1.213 2.629", "O -1.439 -0.818 1.509", "O 0.085 -2.669 0.846", "Si 0.619 -3.602 -0.387", "F 0.201 2.895 -1.600", "F 0.235 1.031 1.869", "O -2.668 0.561 -0.673", "O 2.323 1.787 -0.504", "O -1.120 2.445 0.354", "O -0.491 0.369 -2.383", "H 1.393 0.366 -0.092", "H 1.290 -0.362 3.064", "H -1.622 0.008 1.983", "H 2.100 -3.568 -0.498", "H 0.197 -4.999 -0.116", "H 0.039 -3.173 -1.685", "H -0.526 1.893 1.000", "H -2.020 0.424 -1.407", "H -0.526 2.689 -0.511", "H 1.589 2.293 -0.940", "H 2.556 2.308 0.279", "H -1.812 1.794 0.008", "H -2.410 -0.112 -0.010", "H -0.003 -0.098 -1.671", "H -0.233 1.309 -2.243"], "intermediate 1": ["O 1.211 0.000 -1.200", "Si 1.039 -0.687 0.340", "O 2.245 -1.674 0.965", "O -0.320 -0.287 1.260", "O 0.216 -2.094 -0.338", "Si 0.534 -3.697 -0.334", "F -2.364 1.403 -1.528", "F 1.803 0.711 0.981", "O -0.734 2.082 2.484", "O -2.160 -1.383 -1.636", "O 0.094 3.851 0.599", "O -0.153 2.288 -1.569", "H 0.878 -0.582 -1.899", "H 2.935 -1.192 1.443", "H -1.058 -0.903 1.153", "H 0.562 -4.267 1.039", "H -0.557 -4.370 -1.087", "H 1.821 -4.023 -1.003", "H -0.015 2.878 -0.775", "H -0.611 1.198 2.048", "H -1.687 2.154 2.646", "H -2.211 -0.409 -1.576", "H -1.323 -1.624 -1.181", "H 1.013 4.077 0.807", "H -0.196 3.243 1.329", "H 0.430 1.494 -1.430", "H -1.391 1.812 -1.538"], "saddle 2": ["O 0.464 0.477 0.800", "Si 1.036 -0.992 0.310", "O 0.306 -1.724 -0.973", "O 1.927 -1.903 1.360", "O -0.652 -1.710 1.470", "Si -1.352 -0.943 2.764", "F 2.350 -0.453 -0.545", "F -1.754 -3.074 -0.128", "O -0.610 0.311 -2.695", "O -1.849 1.392 -0.448", "O 1.698 2.691 -0.062", "O 1.451 2.110 -2.712", "H 0.997 1.272 0.518", "H -0.500 -2.279 -0.802", "H 1.404 -2.410 1.996", "H -2.214 -1.923 3.473", "H -0.279 -0.480 3.672", "H -2.192 0.205 2.347", "H -1.234 -2.366 0.838", "H -0.249 -0.477 -2.232", "H -1.177 0.725 -2.003", "H -1.105 1.045 0.096", "H -2.633 0.923 -0.124", "H 1.652 2.541 -1.043", "H 2.644 2.732 0.143", "H 0.701 1.459 -2.751", "H 1.170 2.852 -3.269"], "the products' complex": ["O -0.177 -0.295 -1.882", "Si -0.218 1.317 -1.720", "O -1.675 1.968 -1.452", "O 0.855 1.856 -0.619", "O 2.545 0.014 0.273", "Si 3.270 -1.056 -0.757", "F 0.203 1.869 -3.175", "F 0.950 -0.779 2.024", "O -3.207 -1.255 0.762", "O -2.687 1.457 0.937", "O -0.186 1.610 2.099", "O -0.574 -1.824 0.262", "H -0.317 -0.884 -1.088", "H -2.105 1.801 -0.557", "H 1.564 1.218 -0.326", "H 2.460 -2.292 -0.897", "H 3.403 -0.385 -2.072", "H 4.622 -1.427 -0.265", "H 1.945 -0.337 1.022", "H -3.703 -1.461 -0.045", "H -2.279 -1.538 0.572", "H -2.934 0.502 0.898", "H -1.852 1.481 1.466", "H 0.207 0.700 2.151", "H 0.184 1.955 1.264", "H -0.311 -2.748 0.132", "H 0.019 -1.466 0.993"]}, "run_times": ["search by a learned potential (OrbMol-v2) plus a model of solvation (27 atoms): 661 s on 32 vCPUs (AMD EPYC).", "convergence of saddles, with the descents to their ends, by B3LYP-D4 in C-PCM water, in PySCF, 4 runs (27 atoms): 678 to 2,564 s each on 8 vCPUs (AMD EPYC).", "relaxation of the lowest candidates by B3LYP-D4 in C-PCM water, in PySCF, 4 runs (27 atoms): 294 to 417 s each on 8 vCPUs (AMD EPYC, Intel Xeon).", "vibrations by B3LYP-D4 in C-PCM water, in PySCF, 6 runs (27 atoms): 624 to 1,192 s each on 16 vCPUs (AMD EPYC, Intel Xeon).", "def2-TZVPD single points in PySCF, in four functionals in SMD water, and in ωB97M-V also in C-PCM and a vacuum, 12 runs (2 to 27 atoms): 11 to 1,302 s each on 4 vCPUs (AMD EPYC, Intel Xeon).", "search by a learned potential (OrbMol-v2) plus a model of solvation, 3 runs (12 to 15 atoms): 74 to 422 s each on 16 vCPUs (AMD EPYC).", "relaxation of the lowest candidates by B3LYP-D4 in C-PCM water, in PySCF, 6 runs (2 to 15 atoms): 12 to 195 s each on 4 vCPUs (AMD EPYC, Intel Xeon).", "vibrations by B3LYP-D4 in C-PCM water, in PySCF, 6 runs (2 to 15 atoms): 7 to 337 s each on 4 vCPUs (AMD EPYC, Intel Xeon).", "search by a learned potential (OrbMol-v2) plus a model of solvation, 3 runs (2 to 8 atoms): 11 to 142 s each on 4 vCPUs (AMD EPYC)."]}